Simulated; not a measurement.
{"formula": "Cu2HgI5", "space_group": "P1", "property": "Bader charges", "method": {"name": "r²SCAN+U+rVV10 (U = 3 eV on Cu), with Bader's analysis of the density", "program": "our DFT code", "known_error": "In our tests on over 100 crystals, our DFT code's and VASP's mean charges of an element differed by 0.01 e in the median, and by about 0.3 e at most, in perchlorates, where our DFT code's match a calculation with all the electrons."}, "notes": ["Sites are numbered by element in the order of the structure's list, and are given only where an element's atoms differ by 0.05 e or more.", "A Bader charge is not an oxidation state: in a salt it's usually smaller, and in an alloy it also counts how the atoms share the space.", "Our own script averages the atoms' charges, and gives any maximum of the density on a bond between two like atoms of a non-metal or metalloid to those atoms.", "Electrons between the atoms, as in an electride, count as an atom's unless the density has a maximum there.", "The values leave out spin–orbit coupling.", "The remaining notes are on the crystal's structure and ground state.", "r²SCAN+U+rVV10 can choose the wrong magnetic order, or give one to a crystal that really has none."], "caution": "The crystal's structure or ground state is in some doubt; see the notes after the results.", "structure": {"cell": {"a": 6.9, "b": 6.225, "c": 7.874, "alpha": 115.12, "beta": 84.65, "gamma": 116.08}, "sites": [["Cu", "1a", 0, 0, 0], ["Cu", "1a", 0.3495, 0.7654, 0.8374], ["Hg", "1a", 0.3731, 0.8139, 0.2944], ["I", "1a", 0.0772, 0.9995, 0.3163], ["I", "1a", -0.0423, 0.5852, 0.708], ["I", "1a", 0.3142, 0.3772, 0.9248], ["I", "1a", 0.5722, 0.7726, 0.5508], ["I", "1a", 0.6834, 1.1386, 0.091]], "relaxed_in": "r²SCAN+U+rVV10 (U = 3 eV on Cu)", "starting_structure": "a calculated one from the Alexandria database"}, "values": {"mean_charges_e": {"Cu": 0.43, "Hg": 0.43, "I": -0.26}, "charges_of_unlike_sites_e": {"Cu1": 0.39, "Cu2": 0.47, "I1": -0.23, "I2": -0.31, "I3": -0.29, "I4": -0.17, "I5": -0.29}, "mean_basin_volumes_Å3": {"Cu": 15.5, "Hg": 27.8, "I": 42.9}}, "ground_state": {"method": "r²SCAN+U+rVV10", "program": "our DFT code", "energy_above_hull_meV_per_atom": 85, "magnetic_order": "antiferromagnetic"}, "notes_on_the_results": {"notes": ["The remaining notes are on the crystal's structure and ground state.", "The crystal's relaxation moved far from the starting structure.", "The crystal comes out as a metal with its U, which suits insulators: a U favours moments, and an order of charges or orbitals that would open a gap can be missed.", "Spin–orbit coupling takes the ground state's density of states at the Fermi level from 0.26 to 0.48 per eV per atom."]}, "run_times": {"this_property": ["Our DFT code, r²SCAN+U+rVV10 single point with Bader charges (16 atoms, 160 k-points, spin-polarised): 10 min on 16 vCPUs (Intel Xeon)."]}}